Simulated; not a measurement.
{"reaction": "AsH2(iBu) → AsH2 + iBu", "what": "Loss of iBu from isobutylarsine as a radical, in the gas", "ligands": {"iBu": "isobutyl"}, "about": "Each species is calculated as one uncharged molecule in vacuum, in its lowest form found, whatever its form in a real solid, liquid or vapour. Molecules are chosen to fill series, and some have never been made.", "series": ["Loss of iBu from MH2(iBu) as a radical, in the gas", "Loss of X from AsH2X as a radical, in the gas", "Loss of iBu from As(iBu)Z2 as a radical, in the gas"], "method": {"program": "The DFT code, in Gaussian basis sets, with all electrons and scalar relativity (X2C).", "structures": "Shapes, conformers and spins were searched with the learned potential OrbMol-v2. The lowest few of each spin were then relaxed in PBE0-D3(BJ), which also gave the harmonic vibrations. That used x2c-TZVPPall on C and H, and the energies' basis on other atoms.", "energies": "Single points on those structures, each with a search for lower electronic states, in x2c-TZVPPall (quadruple zeta from K on) with added diffuse functions, and with no counterpoise correction. Open shells are unrestricted, and so is a singlet where that lowers it. Each species has the spin that is lowest in ωB97M-V, which is the main method. ωB97M(2) is a double hybrid.", "CCSD(T)": "On restricted Hartree–Fock orbitals, in x2c-TZVPPall, plus MP2's change on going to x2c-QZVPPall with added diffuse functions. Hf to Hg instead have cc-pwCVTZ-PP and cc-pwCVQZ-PP, with core potentials. The valence is correlated, with any shells just under it, and the rest is frozen. It isn't extrapolated to a complete basis.", "thermal_terms": "An ideal gas at 1 bar, of rigid rotors with PBE0-D3(BJ)'s unscaled harmonic vibrations. The entropy of modes under about 100 cm⁻¹ is damped by Grimme's formula. Only one conformer counts, so entropies and free energies of floppy molecules are rough. All the methods share these terms, and the spin–orbit shift.", "charges_and_bond_orders": "Intrinsic charges and spin populations come from the DFT code's own form of intrinsic atomic orbitals, and bond orders are Wiberg–Mayer indices in similar orbitals.", "spin_orbit_coupling": "Only degenerate radicals' first-order lowering is counted, from their PBE0 orbitals, or for a free atom from the DFT code's built-in PBE atom."}, "check_against_measurements": "On 36 measured main-group bond enthalpies (nearly all to H, halogens or alkyls, and none of them to Ga or In), ωB97M-V is off by a mean of 10 kJ/mol (3.1%), and passes the marks that were set beforehand. Its changes between like molecules are 18% off, and 40 of the 40 clear ones have the right sign. The other methods' mean errors are PBE0-D3(BJ) 4.7% on 39, r²SCAN-D4 5.4% on 39, ωB97M(2) 3.3%, CCSD(T) 3.3% on 38. Cases that the two ωB97M functionals were probably fitted to don't count for those.", "check_of_the_search": "Of 139 random reactions that were searched again, with 2.5 times the effort and other random starts, 0 of 263 species and 2 of 32 saddles came out over 4 kJ/mol lower. The largest fall in a barrier was 41 kJ/mol (13%). The reaction enthalpies moved by a mean of 0.1 kJ/mol (0.04%). That leaves out 1 whose repeat hadn't ended.", "products_less_reactants": {"enthalpy_at_298_K_kJ_per_mol": {"ωB97M-V": 253.0, "PBE0-D3(BJ)": 249.6, "r²SCAN-D4": 232.7, "ωB97M(2)": 263.1, "CCSD(T)": 256.8}, "agreement": "The 5 values agree on its sign. They span 30 kJ/mol, or 12% of ωB97M-V's.", "its_parts_kJ_per_mol": {"ωB97M-V electronic energy": 270.8, "spin–orbit shift": 0.0, "PBE0-D3(BJ) zero-point energy": -23.5, "heating to 298 K": 5.7}, "PBE0-D3(BJ)_entropy_at_298_K_J_per_mol_K": 174, "ωB97M-V_Gibbs_energy_at_1_bar_kJ_per_mol": {"298 K": 201, "500 K": 165, "700 K": 129}, "D3(BJ)_dispersion's_part_of_PBE0's_value_kJ_per_mol": 10.6}, "the_broken_bond_in_PBE0-D3(BJ)": {"ligand": "iBu", "distances_Å": {"As–C": 1.98}, "bond_order": 0.98, "relaxed_force_constant_N_per_m": 229, "ligand's_intrinsic_charge_e": -0.13, "ligand's_Bader_charge_e": -0.23, "electronic_energy_to_part_the_unrelaxed_fragments_kJ_per_mol": 298, "their_relaxation_afterwards_kJ_per_mol": {"the rest": 0, "the ligand": -31}}, "ceilings_on_the_rate": {"method": "A rough ceiling, as no path was searched: the equilibrium constant, times the rate at which the two products would rejoin if every collision of hard spheres 5 Å across did so, and at most kT/h. A barrier to rejoining, a change of spin or the need to line up makes the real rate lower, perhaps by powers of ten. It's the forward rate alone, in the high-pressure limit, so a small molecule at a reactor's pressure can be far slower, and a surface far faster. The rates aren't checked against measurements, and an error of 10 kJ/mol changes one 8-fold at 300 °C. The methods share their entropies, whose error can be tenfold too, and isn't in the spread.", "200 °C": {"log10_of_the_rate_per_s": {"ωB97M-V": -8.9, "PBE0-D3(BJ)": -8.5, "r²SCAN-D4": -6.7, "ωB97M(2)": -10.0, "CCSD(T)": -9.3}, "spread_across_methods_in_powers_of_ten": 3.4, "in_ωB97M-V": {"set_by": "the products' parting", "ΔH_kJ_per_mol": 254, "log10_of_the_prefactor_of_exp(−ΔH/RT)_per_s": 19.1}}, "300 °C": {"log10_of_the_rate_per_s": {"ωB97M-V": -4.0, "PBE0-D3(BJ)": -3.7, "r²SCAN-D4": -2.2, "ωB97M(2)": -5.0, "CCSD(T)": -4.4}, "spread_across_methods_in_powers_of_ten": 2.8, "in_ωB97M-V": {"set_by": "the products' parting", "ΔH_kJ_per_mol": 253, "log10_of_the_prefactor_of_exp(−ΔH/RT)_per_s": 19.1}}, "400 °C": {"log10_of_the_rate_per_s": {"ωB97M-V": -0.6, "PBE0-D3(BJ)": -0.4, "r²SCAN-D4": 1.0, "ωB97M(2)": -1.4, "CCSD(T)": -0.9}, "spread_across_methods_in_powers_of_ten": 2.4, "in_ωB97M-V": {"set_by": "the products' parting", "ΔH_kJ_per_mol": 253, "log10_of_the_prefactor_of_exp(−ΔH/RT)_per_s": 19.0}}}, "species": [{"species": "AsH2(iBu)", "name": "isobutylarsine", "formula": "C4H11As", "spin": "singlet", "starts_relaxed": {"by the learned potential": 32, "by DFT, until clearly higher": 3}, "in_PBE0-D3(BJ)": {"bonds_to_the_centre": [{"ligand": "H", "count": 2, "distances_Å": {"As–H": 1.52}, "bond_order": 0.98, "relaxed_force_constant_N_per_m": 280, "ligand's_intrinsic_charge_e": -0.02}, {"ligand": "iBu", "count": 1, "distances_Å": {"As–C": 1.98}, "bond_order": 0.98, "relaxed_force_constant_N_per_m": 229, "ligand's_intrinsic_charge_e": -0.13}], "angles_degrees": {"C–As–H": [95, 97], "H–As–H": [92]}, "centre's_charge_e": {"intrinsic": 0.18, "Bader": 0.8}, "dipole_moment_D": 1.06, "highest_filled_level_eV": -7.17, "orbital_gap_eV": 6.87, "zero_point_energy_kJ_per_mol": 361.8, "entropy_at_298_K_J_per_mol_K": 364, "strongest_harmonic_infrared_bands_[cm⁻¹,km/mol]": [[2182, 106], [2194, 120], [3037, 47], [3110, 36], [3120, 89]], "atoms_Å": "As 0.000 0.000 0.000; H -1.415 0.498 0.243; H 0.546 0.848 1.137; C 2.201 -1.848 1.725; C 1.034 -2.537 1.033; C 0.745 -3.885 1.680; C -0.220 -1.672 1.038; H 2.473 -0.912 1.232; H 3.086 -2.487 1.730; H 1.948 -1.616 2.764; H 1.317 -2.716 -0.012; H 1.624 -4.533 1.652; H -0.073 -4.402 1.174; H 0.460 -3.755 2.728; H -1.046 -2.204 0.561; H -0.524 -1.439 2.060"}}, {"species": "AsH2", "name": "arsenic dihydride", "formula": "H2As", "spin": "doublet", "⟨S²⟩_in_ωB97M-V": 0.753, "starts_relaxed": {"by the learned potential": 8, "by DFT, until clearly higher": 3}, "in_PBE0-D3(BJ)": {"bonds_to_the_centre": [{"ligand": "H", "count": 2, "distances_Å": {"As–H": 1.523}, "bond_order": 1.0, "relaxed_force_constant_N_per_m": 280, "ligand's_intrinsic_charge_e": -0.01}], "angles_degrees": {"H–As–H": [91]}, "centre's_charge_e": {"intrinsic": 0.02, "Bader": 0.55}, "centre's_intrinsic_spin_population": 1.05, "dipole_moment_D": 0.19, "highest_filled_level_eV": -6.86, "orbital_gap_eV": 3.76, "zero_point_energy_kJ_per_mol": 32.2, "entropy_at_298_K_J_per_mol_K": 225, "strongest_harmonic_infrared_bands_[cm⁻¹,km/mol]": [[1001, 18], [2181, 99], [2194, 110]], "atoms_Å": "As 0.000 0.000 0.000; H -0.343 -0.314 1.450; H 1.233 -0.890 0.081"}}, {"species": "iBu", "name": "isobutyl radical", "formula": "C4H9", "smiles": "[CH2]C(C)C", "spin": "doublet", "⟨S²⟩_in_ωB97M-V": 0.753}], "run_times": ["search over shapes, conformers and spins, with the learned potential OrbMol-v2, 3 runs (3 to 16 atoms): 10 to 78 s each on 4 vCPUs (AMD EPYC).", "PBE0-D3(BJ) relaxations and vibrations, in the DFT code (16 atoms): 209 s on 8 vCPUs (AMD EPYC).", "single points in four functionals, with PBE0's charges and bond orders, in the DFT code (16 atoms): 59 s on 8 vCPUs (AMD EPYC).", "PBE0-D3(BJ) relaxations and vibrations, in the DFT code, 2 runs (3 to 13 atoms): 29 to 43 s each on 4 vCPUs (AMD EPYC).", "single points in four functionals, with PBE0's charges and bond orders, in the DFT code, 2 runs (3 to 13 atoms): 12 to 35 s each on 4 vCPUs (AMD EPYC).", "CCSD(T) in a triple-zeta basis, and MP2 in a quadruple-zeta one, in the DFT code (16 atoms): 75 s on 16 vCPUs (AMD EPYC).", "CCSD(T) in a triple-zeta basis, and MP2 in a quadruple-zeta one, in the DFT code (3 atoms): 5 s on 4 vCPUs (AMD EPYC).", "CCSD(T) in a triple-zeta basis, and MP2 in a quadruple-zeta one, in the DFT code (13 atoms): 80 s on 8 vCPUs (AMD EPYC).", "PBE0-D3(BJ) single points of the two unrelaxed fragments, in the DFT code (3 atoms): 7 s on 4 vCPUs (AMD EPYC)."]}